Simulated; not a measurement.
{"formula": "Cs3La2TbSe6", "space_group": "C2/m", "property": "band gap", "method": {"name": "HSE06, without phonons or spin–orbit coupling", "program": "our DFT code", "known_error": "In our tests on six semiconductors with 4f electrons in the core, HSE06's gap was narrower than the measured one, mostly an edge of absorption, by 0.35 eV on average and by up to 0.6."}, "notes": ["HSE06's band edges were sought on its k-mesh, at points where the ground state's bands lie at or near their edges, and where its own levels pointed to a narrower gap. So a place that symmetry doesn't fix is usually taken from those bands, and is only rough.", "Real 4f levels can lie within the gap, and absorb light below it.", "Coordinates of k are in the reciprocal axes of the conventional cell.", "The remaining notes are on the crystal's structure and ground state.", "Tb is calculated as trivalent, with its 4f electrons held in the core, so their moment and levels are left out. Its PAW file is pslibrary's, regenerated with an added f projector that was set by agreement with VASP."], "structure": {"cell": {"a": 7.581, "b": 13.128, "c": 8.7, "beta": 106.89}, "sites": [["Cs", "2a", 0, 0, 0], ["Cs", "4g", 0, 0.3311, 0], ["La", "4h", 0, 0.1665, 0.5], ["Tb", "2d", 0, 0.5, 0.5], ["Se", "4i", 0.2421, 0, 0.6918], ["Se", "8j", 0.2246, 0.339, 0.6908]], "relaxed_in": "r²SCAN+rVV10", "starting_structure": "a calculated one from the Alexandria database"}, "values": {"band_gap_eV": 2.8, "gap_type": "indirect", "valence_top_at": "Γ", "conduction_bottom_at": "zone-boundary point k = (0, 1, 0)", "least_direct_gap_eV": 3.06, "least_direct_gap_at": "near k = (0.5, 0.34, −0.49)"}, "ground_state": {"method": "r²SCAN+rVV10", "program": "our DFT code", "energy_above_hull_meV_per_atom": 6, "band_gap_eV": 2.35, "magnetic_order_without_4f_moments": "none"}, "run_times": {"this_property": ["Our DFT code, HSE06 single point with band energies (12 atoms, 3×3×3 k-mesh, bands at 7 k-points): 4.2 min on 16 vCPUs (Intel Xeon)."]}}